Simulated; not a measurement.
{"formula": "FeIr5", "space_group": "P4/mmm", "property": "plasma frequency and Fermi velocity", "method": {"name": "r²SCAN", "program": "The DFT code and BoltzTraP2 26.3.1", "known_error": "In our tests on 28 metals, its plasma frequencies missed the measured ones by 13% in the median and were mostly too high, most of all in the magnets Fe and FeSn, at 1.7 and 2.6 times the measured."}, "notes": ["BoltzTraP2 interpolated the bands from 1944 irreducible k-points. The sums over the Fermi surface are at 300 K, without spin–orbit coupling. The plasma frequency is Drude's, unscreened. All electrons are taken to have one mean free path λ, which isn't calculated. Correlations that make electrons heavier are left out.", "These are the figures of the magnetic order that is given, and can change much with that order.", "The remaining notes are on the crystal's structure and ground state.", "r²SCAN puts the magnetic metals Cr, Fe and Co too low in energy beside many of their compounds, so one that has been made can seem unstable, most of all where that element is among its competing phases.", "r²SCAN can give a metal moments that are too large, or that the real one lacks, and can choose the wrong order."], "caution": "The crystal's structure or ground state is in some doubt; see the notes after the results.", "structure": {"cell": {"a": 2.72, "c": 11.243}, "sites": [["Fe", "1a", 0, 0, 0], ["Ir", "1d", 0.5, 0.5, 0.5], ["Ir", "2g", 0, 0, 0.3295], ["Ir", "2h", 0.5, 0.5, 0.1581]], "relaxed_in": "r²SCAN", "starting_structure": "a calculated one from the Alexandria database"}, "values": {"plasma_frequency_eV": 6.06, "rms_fermi_velocity_1e5_m_per_s": 4.9, "resistivity_times_mean_free_path_1e-16_ohm_m2": 7.21, "lowest_plasma_frequency_eV": 4.47, "highest_plasma_frequency_eV": 6.72, "resistivity_times_mean_free_path_along_best_axis_1e-16_ohm_m2": 6.08, "resistivity_times_mean_free_path_along_worst_axis_1e-16_ohm_m2": 11.4}, "ground_state": {"method": "r²SCAN", "program": "dft", "energy_above_hull_meV_per_atom": 41, "magnetic_order": "antiferromagnetic"}, "notes_on_the_results": {"notes": ["The plasma frequency is 6.72 eV in the ab plane and 4.47 along c, with a root mean square of 6.06. On their own k-mesh, these sums have 0.81 states per eV and atom at the Fermi level.", "The resistivity times λ is 6.08 × 10⁻¹⁶ Ω m² in the ab plane and 11.4 along c, with a harmonic mean of 7.21.", "The remaining notes are on the crystal's structure and ground state.", "Another structure of this formula, one from Alexandria in space group Cmmm, lies 19 meV per atom below the crystal."]}, "run_times": {"this_property": ["r²SCAN single point with band energies, 14 runs (12 atoms, 486 k-points, spin-polarised): from 15 s (bands at 56 k-points) to 52 s (bands at 320 k-points) on 16 vCPUs (AMD EPYC), summing to 8.7 min.", "BoltzTraP2, band interpolation and Boltzmann transport, 5 runs (12 atoms, 28 bands): from 7 s (56 irreducible k-points) to 52 s (1,944 irreducible k-points) on 4 vCPUs (AMD EPYC), summing to 1.7 min.", "Together these used 2.4 vCPU-hours."]}}